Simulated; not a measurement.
{"formula": "YCuSn", "space_group": "P6_3mc", "property": "Mössbauer parameters", "of": {"nucleus": "119Sn"}, "method": {"name": "r²SCAN", "program": "dft", "known_error": "In our tests its isomer shifts missed 27 measured ones by 0.12 mm/s on average, and its splittings were typically a quarter off, and too large for tin(II)."}, "notes": ["The parameters are for atoms at rest. Velocities are for the γ ray of 23.87 keV. The splitting has the sign of eQVzz, for the excited level's tabulated quadrupole moment Q of −132 mb (Stone, IAEA, INDC(NDS)-0833, 2021).", "The isomer shift is against CaSnO₃ or SnO₂, from the density at the nucleus by a straight line that is fitted to the measured shifts of 27 sites. How well it ranks similar crystals hasn't been tested.", "Spin–orbit coupling is left out, which can move the gradients at and beside Sn. In our tests it moved some heavy elements' by next to nothing, and Bi's in Bi₂Se₃ by over half."], "caution": "The crystal's structure or ground state is in some doubt; see the notes after the results.", "structure": {"cell": {"a": 4.512, "c": 7.319}, "sites": [["Y", "2a", 0, 0, 0], ["Cu", "2b", "1/3", "2/3", 0.1771], ["Sn", "2b", "1/3", "2/3", 0.7697]], "relaxed_in": "r²SCAN", "starting_structure": "a calculated one from the Materials Project"}, "values": {"sites": {"Sn": {"isomer_shift_mm_per_s": 1.66, "quadrupole_splitting_mm_per_s": -0.63, "Vzz_1e21_V_per_m2": 7.59, "asymmetry": 0, "Vzz_axis": "along c (towards a neighbouring Cu)"}}}, "ground_state": {"method": "r²SCAN", "program": "dft", "energy_above_hull_meV_per_atom": 8, "magnetic_order": "none"}, "notes_on_the_results": {"notes": ["By Löwdin's projections, Sn's valence shell holds 1.37 s and 3.42 p electrons, of which the p orbital along the axis of Vzz holds 1.09 electrons, and the two across it 1.17 each on average. These counts move charge from anions to cations, so they compare only between sites with like neighbours, and to about 0.03 electron. In our tests an imbalance of under 0.2 electron followed the gradient poorly. In a few test crystals an s electron was worth about +3.6 mm/s of shift, and a p electron −0.4.", "The remaining notes are on the crystal's structure and ground state.", "The crystal lies 8 meV per atom above another structure of this formula, one from our own calculations in space group F-43m."]}, "run_times": {"this_property": ["r²SCAN single point with electric field gradients, 2 runs (6 atoms): 32 s (1,764 k-points) and 47 s (3,564 k-points) on 4 vCPUs (AMD EPYC).", "r²SCAN single point (6 atoms, 847 k-points): 19 s on 4 vCPUs (AMD EPYC).", "Together these used 6.5 vCPU-minutes."]}}